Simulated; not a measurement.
{"formula": "BaTa(PO4)2", "space_group": "C2/m", "property": "electric field gradients and quadrupole couplings", "method": {"name": "r²SCAN", "program": "dft", "known_error": "In our tests on 74 crystals, none a known magnet or with a U, 83 quadrupole couplings lay typically 10% from the measured ones, but small ones can be far off, and in four salts with nearly degenerate d orbitals Fe's Mössbauer splittings were mostly 1.6 to 3 times too large."}, "notes": ["The gradients are for atoms at rest. Vzz is the tensor's principal value of largest size. A coupling is the size of eQVzz/h, for the isotope's tabulated quadrupole moment Q (Stone, IAEA, INDC(NDS)-0833, 2021). A site's number counts its element's sites in the structure's order.", "Spin–orbit coupling is left out, which can move the gradients at and beside Ta. In our tests it moved some heavy elements' by next to nothing, and Bi's in Bi₂Se₃ by over half.", "The gradients are those of the magnetic state, whose order, uneven filling of the orbitals or slight distortion can give a site a gradient or an asymmetry that the structure's symmetry forbids. Where it makes a site's atoms differ, the largest is given. An NQR line leaves out the hyperfine field of that order, which would split it.", "The remaining notes are on the crystal's structure and ground state.", "The magnetic orders were compared without spin–orbit coupling, which is strong on Ta, and can change which is lowest.", "r²SCAN can choose the wrong magnetic order, or give one to a crystal that really has none."], "caution": "The crystal's structure or ground state is in some doubt; see the notes after the results.", "values": {"sites": {"Ba": {"Vzz_1e21_V_per_m2": -10.5, "asymmetry": 0.08, "isotope": "137Ba", "quadrupole_coupling_size_MHz": 60.0, "highest_NQR_line_MHz": 30.0}, "Ta": {"Vzz_1e21_V_per_m2": -19.0, "asymmetry": 0.1, "isotope": "181Ta", "quadrupole_coupling_size_MHz": 1458, "highest_NQR_line_MHz": 312}, "P": {"Vzz_1e21_V_per_m2": -3.14, "asymmetry": 0.55}, "O1": {"Vzz_1e21_V_per_m2": 9.12, "asymmetry": 0.04, "Vzz_axis": "towards a neighbouring P", "isotope": "17O", "quadrupole_coupling_size_MHz": 5.64, "highest_NQR_line_MHz": 1.69}, "O2": {"Vzz_1e21_V_per_m2": 7.67, "asymmetry": 0.12, "Vzz_axis": "towards a neighbouring P", "isotope": "17O", "quadrupole_coupling_size_MHz": 4.75, "highest_NQR_line_MHz": 1.42}, "O3": {"Vzz_1e21_V_per_m2": 9.23, "asymmetry": 0.2, "Vzz_axis": "towards a neighbouring P", "isotope": "17O", "quadrupole_coupling_size_MHz": 5.71, "highest_NQR_line_MHz": 1.7}}}, "structure": {"cell": {"a": 8.424, "b": 5.249, "c": 7.971, "beta": 95.15}, "sites": [["Ba", "2a", 0, 0, 0], ["Ta", "2c", 0, 0, 0.5], ["P", "4i", 0.3655, 0, 0.7171], ["O", "4i", 0.2272, 0, 0.5753], ["O", "4i", 0.311, 0, 0.8924], ["O", "8j", 0.035, 0.2579, 0.3076]], "relaxed_in": "r²SCAN", "starting_structure": "a calculated one from the Alexandria database"}, "ground_state": {"method": "r²SCAN", "program": "dft", "energy_above_hull_meV_per_atom": 72, "magnetic_order": "antiferromagnetic"}, "notes_on_the_results": {"notes": ["By Löwdin's projections, O1's p orbital along the axis of Vzz holds 1.55 electrons, and the two across it 1.76 each on average; O2's p orbital along the axis of Vzz holds 1.56 electrons, and the two across it 1.76 each on average; O3's p orbital along the axis of Vzz holds 1.54 electrons, and the two across it 1.77 each on average. These counts move charge from anions to cations, so they compare only between sites with like neighbours, and to about 0.03 electron. In our tests such counts followed large changes of a gradient, but not always those of about 10%.", "The remaining notes are on the crystal's structure and ground state.", "Without a U, the gap in r²SCAN of a compound with moments on an open d shell can be several times too narrow."]}, "run_times": {"this_property": ["r²SCAN single point with electric field gradients (24 atoms, 120 k-points, spin-polarised): 29 s on 16 vCPUs (AMD EPYC).", "r²SCAN single point (24 atoms, 120 k-points, spin-polarised): 42 s on 16 vCPUs (AMD EPYC).", "Together these used 19 vCPU-minutes."]}}